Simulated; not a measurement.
{"formula": "Sr3CuFe2O8", "space_group": "Pmm2", "property": "band gap", "method": {"name": "HSE06, without phonons or spin–orbit coupling", "program": "dft", "known_error": "In our tests HSE06 left no gap in two magnets that are measured to have one of about 1 eV or more."}, "notes": ["The calculation keeps the crystal's symmetry, so it could miss a gap that needs orbitals or charges to order, or atoms to pair.", "The remaining notes are on the crystal's structure and ground state.", "r²SCAN binds monovalent Cu in oxides too weakly against divalent Cu and the metal, by about 0.1 eV for each Cu atom in our test against measurement. So it makes Cu₂O unstable against CuO and Cu, though the real one is stable.", "r²SCAN+U can choose the wrong magnetic order, or give one to a crystal that really has none."], "caution": "Some of these results are doubtful; see the notes after them.", "values": {"band_gap_eV": 0.0, "sizes_of_the_largest_moments_within_atomic_spheres_μB": {"Fe": 3.55, "Cu": 0.42}}, "structure": {"cell": {"a": 3.84, "b": 11.77, "c": 3.764}, "sites": [["Sr", "1a", 0, 0, 0], ["Sr", "2g", 0, 0.3271, 0.0011], ["Cu", "1d", 0.5, 0.5, 0.507], ["Fe", "2h", 0.5, 0.1663, 0.5], ["O", "1b", 0, 0.5, 0.537], ["O", "1c", 0.5, 0, 0.4997], ["O", "2g", 0, 0.1684, 0.5011], ["O", "2h", 0.5, 0.1715, 0.9999], ["O", "2h", 0.5, 0.3431, 0.4946]], "relaxed_in": "r²SCAN+U (U = 2.5 eV on Fe)", "starting_structure": "a calculated one, made by putting other elements into a structure from the Materials Project or the Crystallography Open Database and relaxing it with the learned potential PET-OMat"}, "ground_state": {"method": "r²SCAN+U", "program": "dft", "energy_above_hull_meV_per_atom": 22, "band_gap_eV": 0.0, "magnetic_order": "antiferromagnetic"}, "notes_on_the_results": {"notes": ["HSE06's run for the gap ends with other moments than the ground state's: the net moment per formula unit goes from 0.00 to 0.42 μB and the moment on one Cu goes from 0.00 to 0.42 μB.", "The remaining notes are on the crystal's structure and ground state.", "Against the structure on which the magnetic orders were first compared, the lowest one's relaxation strains the crystal by up to 1.4% and shifts atoms by up to 0.13 Å.", "The crystal comes out as a metal with its U, which suits insulators: a U favours moments, and an order of charges or orbitals that would open a gap can be missed."]}, "run_times": {"this_property": ["HSE06 single point with band energies, 2 runs (14 atoms, 96 k-points, bands at 4 k-points, spin-polarised): 16 to 25 min each on 16 vCPUs (AMD EPYC).", "PBEsol+U single point, 2 runs (14 atoms, 18 k-points, spin-polarised): 10 to 11 s each on 4 vCPUs (AMD EPYC).", "PBEsol+U search for the lowest filling of the orbitals (14 atoms, 18 k-points, spin-polarised, light settings): 11 s on 4 vCPUs (AMD EPYC).", "Together these used 11 vCPU-hours."]}}